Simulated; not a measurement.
{"formula": "CaOBr2", "space_group": "Cm", "property": "electric field gradients and quadrupole couplings", "method": {"name": "r²SCAN", "program": "dft", "known_error": "In our tests on 74 crystals, 83 quadrupole couplings of various elements lay typically 10% from the measured ones, and within 25% four times in five, though small ones can be far off."}, "notes": ["The gradients are for atoms at rest. Vzz is the tensor's principal value of largest size. A coupling is the size of eQVzz/h, for the isotope's tabulated quadrupole moment Q (Stone, IAEA, INDC(NDS)-0833, 2021). A site's number counts its element's sites in the structure's order.", "The remaining notes are on the crystal's structure and ground state.", "The gap of a halide in r²SCAN is typically 25 to 35% too narrow, by our tests."], "structure": {"cell": {"a": 6.794, "b": 4.005, "c": 7.706, "beta": 112.81}, "sites": [["Ca", "2a", 0, 0, 0], ["O", "2a", 0.299, 0, 0.9071], ["Br", "2a", 0.1039, 0, 0.6545], ["Br", "2a", 0.7747, 0, 0.2597]], "relaxed_in": "r²SCAN", "starting_structure": "a calculated one from the Open Quantum Materials Database"}, "values": {"sites": {"Ca": {"Vzz_1e21_V_per_m2": 2.94, "asymmetry": 0.18, "isotope": "43Ca", "quadrupole_coupling_size_MHz": 2.9, "highest_NQR_line_MHz": 0.62}, "O": {"Vzz_1e21_V_per_m2": 23.2, "asymmetry": 0.01, "isotope": "17O", "quadrupole_coupling_size_MHz": 14.4, "highest_NQR_line_MHz": 4.31}, "Br1": {"Vzz_1e21_V_per_m2": 114, "asymmetry": 0.06, "Vzz_axis": "towards a neighbouring O", "isotope": "79Br", "quadrupole_coupling_size_MHz": 850, "highest_NQR_line_MHz": 425}, "Br2": {"Vzz_1e21_V_per_m2": 13.0, "asymmetry": 0.01, "Vzz_axis": "towards a neighbouring Br", "isotope": "79Br", "quadrupole_coupling_size_MHz": 96.9, "highest_NQR_line_MHz": 48.4}}}, "ground_state": {"method": "r²SCAN", "program": "dft", "energy_above_hull_meV_per_atom": 37, "magnetic_order": "none"}, "notes_on_the_results": {"notes": ["By Löwdin's projections, Br1's p orbital along the axis of Vzz holds 0.93 electrons, and the two across it 1.94 each on average; Br2's p orbital along the axis of Vzz holds 1.75 electrons, and the two across it 1.85 each on average. These counts move charge from anions to cations, so they compare only between sites with like neighbours, and to about 0.03 electron. In our tests such counts followed large changes of a gradient, but not always those of about 10%."]}, "run_times": {"this_property": ["r²SCAN single point with electric field gradients (4 atoms, 405 k-points): 7 s on 4 vCPUs (AMD EPYC).", "r²SCAN single point (4 atoms, 405 k-points): 8 s on 4 vCPUs (AMD EPYC).", "Together these used 60 vCPU-seconds."]}}